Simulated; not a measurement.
{"formula": "Ba3BN3", "space_group": "P4/mmm", "property": "Seebeck coefficient against doping and temperature", "of": {"carriers": "holes"}, "method": {"name": "Boltzmann equation at a constant relaxation time, on r²SCAN's bands with spin–orbit coupling", "program": "The DFT code and BoltzTraP2 26.3.1", "known_error": "In our tests on 18 doped crystals with gaps under 1 eV in r²SCAN, it missed 76 measured coefficients by 24 μV/K in the median, and nine in ten by under 100. Our checks add no k-points between the lines that a note describes, so a value can occasionally be off by several times what they show, above all where many bands cross near an edge, as in a supercell."}, "notes": ["Each mass is that of one parabolic band with as many holes and the same conductivity or Seebeck coefficient. Those are of the holes alone, and count the undoped crystal's own among them.", "While one sign of carrier conducts, the coefficient depends on how the relaxation time changes with energy, and not on its length. The second set of values has scattering in proportion to the density of states, which in doped crystals missed measurements by more, nearly always falling short, and sometimes had the wrong sign.", "Doping only moves the Fermi level in the static crystal's bands, which is crude at 10²¹ per cm³. Phonon drag and polarons are left out, and whether the crystal can be so doped or so heated isn't calculated."], "caution": "Some of these results are doubtful; see the notes after them.", "structure": {"cell": {"a": 4.127, "c": 8.67}, "sites": [["Ba", "1a", 0, 0, 0], ["Ba", "2h", 0.5, 0.5, 0.29], ["B", "1b", 0, 0, 0.5], ["N", "1c", 0.5, 0.5, 0], ["N", "2g", 0, 0, 0.3439]], "relaxed_in": "r²SCAN", "starting_structure": "a calculated one from the Open Quantum Materials Database"}, "values": {"net_doping_per_cm3": [1e+18, 1e+19, 1e+20, 1e+21], "seebeck_coefficient_microvolt_per_K": {"300 K": [561, 366, 193, 89], "600 K": [697, 511, 320, 168], "900 K": [20, 538, 398, 220]}, "seebeck_coefficient_with_scattering_by_density_of_states_microvolt_per_K": {"300 K": [459, 264, 100, 31], "600 K": [517, 392, 205, 75], "900 K": [-422, 136, 280, 130]}, "seebeck_coefficient_by_axis_microvolt_per_K": {"a": {"300 K": [561, 366, 193, 86], "600 K": [690, 503, 312, 154], "900 K": [22, 524, 380, 201]}, "c": {"300 K": [527, 334, 179, 256], "600 K": [883, 722, 536, 358], "900 K": [null, 687, 563, 354]}}, "conductivity_over_relaxation_time_1e18_per_ohm_m_s": {"300 K": [0.034, 0.33, 3.0, 23], "600 K": [0.026, 0.26, 2.5, 22], "900 K": [0.095, 0.24, 2.2, 21]}, "conductivity_over_relaxation_time_by_axis_1e18_per_ohm_m_s": {"a": {"300 K": [0.05, 0.49, 4.4, 34], "600 K": [0.038, 0.37, 3.6, 31], "900 K": [0.13, 0.33, 3.0, 28]}, "c": {"300 K": [0.0018, 0.018, 0.14, 1.2], "600 K": [0.0028, 0.027, 0.28, 4.4], "900 K": [0.029, 0.066, 0.63, 8.0]}}, "undoped_seebeck_coefficient_microvolt_per_K": {"600 K": -243, "900 K": -171}, "undoped_seebeck_coefficient_with_scattering_by_density_of_states_microvolt_per_K": {"600 K": -622, "900 K": -434}, "undoped_seebeck_coefficient_by_axis_microvolt_per_K": {"a": {"600 K": -218, "900 K": -167}, "c": {"600 K": -511, "900 K": -209}}, "undoped_conductivity_over_relaxation_time_1e18_per_ohm_m_s": {"600 K": 0.0045, "900 K": 0.1}, "undoped_conductivity_over_relaxation_time_by_axis_1e18_per_ohm_m_s": {"a": {"600 K": 0.0062, "900 K": 0.14}, "c": {"600 K": 0.0011, "900 K": 0.033}}, "undoped_carriers_of_each_sign_per_cm3": {"600 K": 5.3e+16, "900 K": 1.3e+18}, "fermi_level_below_the_valence_band_top_eV": {"300 K": [-0.1, -0.04, 0.03, 0.15], "600 K": [-0.27, -0.15, -0.03, 0.13], "900 K": [-0.43, -0.3, -0.12, 0.08]}, "conductivity_mass_in_electron_masses": {"300 K": [0.84, 0.85, 0.94, 1.2], "600 K": [1.1, 1.1, 1.1, 1.3], "900 K": [1.2, 1.2, 1.3, 1.3]}, "seebeck_mass_in_electron_masses": {"300 K": [1.7, 1.7, 1.9, 3.1], "600 K": [2.6, 2.7, 2.8, 3.6], "900 K": [3.4, 3.4, 3.4, 3.8]}, "highest_power_factor_over_relaxation_time_1e10_W_per_m_K2_s": {"300 K": 18, "600 K": 62, "900 K": 100}, "doping_at_that_power_factor_per_cm3": {"300 K": 1e+21, "600 K": 1e+21, "900 K": 1e+21}, "seebeck_coefficient_at_that_power_factor_microvolt_per_K": {"300 K": 89, "600 K": 168, "900 K": 220}, "with_a_coefficient_of_at_least_100_microvolt_per_K": {"highest_power_factor_over_relaxation_time_1e10_W_per_m_K2_s": {"300 K": 16}, "doping_at_that_power_factor_per_cm3": {"300 K": 7e+20}, "seebeck_coefficient_at_that_power_factor_microvolt_per_K": {"300 K": 100}}, "gap_of_these_bands_eV": 0.75}, "ground_state": {"method": "r²SCAN", "program": "dft", "energy_above_hull_meV_per_atom": 8, "magnetic_order": "none"}, "notes_on_the_results": {"notes": ["The undoped crystal's own electrons and holes change the coefficient by 10 μV/K or more up to 10¹⁸ per cm³ at 600 K and up to 10¹⁹ at 900 K, and the second set's often at heavier doping and lower temperature too. Those values hang on the gap, and on giving electrons and holes the same relaxation time. r²SCAN usually makes a gap too narrow. HSE06 gives these bands a gap of 1.31 eV.", "The bands have a gap of 0.75 eV, against a gap of 0.81 eV without spin–orbit coupling.", "Within 0.3 eV of their top, the valence bands have maxima at Z (one valley), at A (one valley, 0.04 eV lower), at Z (one valley, 0.11 eV lower), at A (one valley, 0.19 eV lower) and further off at other points. Valleys with a barrier of under 15 meV between them count as one. Where two bands cross, the interpolation can make the crossing look like a valley.", "The sums count the calculated bands' states within 1.2 eV of the band edges, with BoltzTraP2's limit on the Fermi function's argument (fd._FD_XMAX) set to 60. For the second set, our script finds the mean squared velocity at each energy in bins of 0.005 meV, on up to eight randomly shifted k-meshes.", "BoltzTraP2 interpolated the bands from 471 k-points that symmetry leaves distinct, and misses further points near the edges by about 1 meV. The crystal's lattice planes lie up to 8.7 Å apart, so each k-point near a band edge was put on a line of 12 across the zone, at right angles to those planes. As a check, the sums were repeated with lines of half as many, and with a Fourier series that is smoother from one line to the next, each time with other random shifts. That changes the given tables of Seebeck coefficients and conductivities by 4% or less, with a coefficient's size taken as at least 86 μV/K and at most 500. Any that it changes by over 5%, or doesn't give, is null, as is an axis's coefficient wherever its conductivity is. So is any mass or power factor that rests on one, or itself changes by over 10%, or whose best doping isn't settled.", "The undoped values hang on the gap, and the coefficient above all on the assumption that electrons and holes have the same relaxation time. At 600 K they hold only for a perfect crystal, since a real one's defects can outnumber so few carriers. At 300 K so few carriers cross the gap that they aren't given.", "The values without an axis are for grains of all orientations side by side. It can conduct under 5% as well along c as it does at best, so the coefficient there is of little use, and a few carriers of the other sign can set it.", "The highest power factor is sought among the dopings of 10¹⁷ to 10²¹ per cm³ that give the coefficient the carriers' own sign, and leave the Fermi level within 0.5 eV of the gap. At 300, 600 and 900 K it is still rising at one of those limits. At 300 K its coefficient is under 100 μV/K in size, so the carriers' own conduction of heat would leave a poor thermoelectric.", "The remaining notes are on the crystal's structure and ground state.", "At its size, the gap in r²SCAN is typically 20 to 40% too narrow, by our tests, and can be under half the real one."]}, "run_times": {"this_property": ["r²SCAN+SOC single point with band energies, 3 runs (7 atoms, 128 k-points): from 8 s (bands at 134 k-points) to 12 s (bands at 40 k-points) on 16 vCPUs, summing to 30 s.", "r²SCAN+SOC single point with band energies, 2 runs (7 atoms, 128 k-points, bands at 138 k-points): 90 s to 2.8 min each on 4 vCPUs (Intel Xeon).", "BoltzTraP2, band interpolation and Boltzmann transport, 3 runs (7 atoms, 6 bands): from 11 s to 11 s (both of those: 471 irreducible k-points) on 4 vCPUs (AMD EPYC), summing to 33 s.", "BoltzTraP2, band interpolation and search for valleys (7 atoms, 6 bands, 201 irreducible k-points): 4 s on 4 vCPUs (AMD EPYC).", "Together these used 28 vCPU-minutes."]}}